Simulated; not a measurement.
{"formula": "Y2Ti2Si2C", "space_group": "I4/mmm", "property": "a calculation that gave no result", "of": {"calculation": "magnetocrystalline anisotropy", "settings": {"functional": "r2SCAN", "self-consistent": false}}, "method": {"name": "magnetocrystalline anisotropy, for the crystal as relaxed in r²SCAN", "program": "dft"}, "notes": ["The remaining notes are on the crystal's structure and ground state.", "r²SCAN can give a metal moments that are too large, or that the real one lacks, and can choose the wrong order."], "structure": {"cell": {"a": 4.147, "c": 14.948}, "sites": [["Y", "4e", 0, 0, 0.1676], ["Ti", "4c", 0, 0.5, 0], ["Si", "4e", 0, 0, 0.3761], ["C", "2a", 0, 0, 0]], "relaxed_in": "r²SCAN", "starting_structure": "a calculated one from the Alexandria database"}, "ground_state": {"method": "r²SCAN", "program": "dft", "energy_above_hull_meV_per_atom": 5, "magnetic_order": "ferromagnetic"}, "notes_on_the_results": {"notes": ["The anisotropy is not settled, since the spins' response to spin–orbit coupling could not be solved."]}, "run_times": {"this_calculation": ["r²SCAN single point with force-theorem magnetic anisotropy, stopped by an error (7 atoms, 486 k-points, spin-polarised): 28 s on 16 vCPUs (AMD EPYC)."]}}